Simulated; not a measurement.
{"formula": "Zr6AuTe2", "space_group": "P-62m", "property": "Mössbauer parameters", "of": {"nucleus": "197Au"}, "method": {"name": "r²SCAN", "program": "dft", "known_error": "Those of linear gold(I) were 11 to 38% too small, and those of square-planar gold(III) up to 1.9 mm/s off, most of all where the measured one is near zero."}, "notes": ["Spin–orbit coupling is left out, which can move the gradients at and beside Au and Te. In our tests it moved some heavy elements' by next to nothing, and Bi's in Bi₂Se₃ by over half.", "The line was fitted to shifts from −1.47 to +2.45 mm/s, so one outside that range may be further off."], "structure": {"cell": {"a": 7.727, "c": 3.87}, "sites": [["Zr", "3f", 0.4105, 0, 0], ["Zr", "3g", 0.7489, 0, 0.5], ["Au", "1a", 0, 0, 0], ["Te", "2d", "1/3", "2/3", 0.5]], "relaxed_in": "r²SCAN", "starting_structure": "a calculated one from the Alexandria database"}, "values": {"sites": {"Au": {"isomer_shift_mm_per_s": null, "quadrupole_splitting_mm_per_s": -0.8, "Vzz_1e21_V_per_m2": -7.59, "asymmetry": 0, "Vzz_axis": "along c"}}}, "ground_state": {"method": "r²SCAN", "program": "dft", "energy_above_hull_meV_per_atom": 0, "magnetic_order": "none"}, "notes_on_the_results": {"notes": ["The parameters are for atoms at rest. Velocities are for the γ ray of 77.3 keV. The splitting has the sign of eQVzz, for the ground level's tabulated quadrupole moment Q of +547 mb (Stone, IAEA, INDC(NDS)-0833, 2021).", "At Au the isomer shift comes out as +7.15 mm/s.", "At Au, a coarser mesh of k-points changes the quadrupole splitting by 0.04 mm/s.", "By Löwdin's projections in the DFT code, Au's d orbitals hold 9.37 electrons, and dxy + dx²−y² − (dxz + dyz)/2 − dz² is +0.03, with z along the axis of Vzz. These counts move charge from anions to cations, so they compare only between sites with like neighbours, and to about 0.03 electron. A positive imbalance makes Vzz more positive, but uneven p orbitals, which aren't counted, often outweigh it.", "The isomer shift is against a source in Pt, from the density at the nucleus by a straight line that is fitted to the measured shifts of 12 sites. It misses those by nearly a fifth of their range, so the shift isn't given as a value."]}, "run_times": {"this_property": ["r²SCAN single point with electric field gradients (9 atoms, 2,541 k-points): 2.0 min on 4 vCPUs (Intel Xeon).", "r²SCAN single point with electric field gradients on a coarser k-mesh as a check (9 atoms, 1,377 k-points): 1.8 min on 4 vCPUs (Intel Xeon).", "r²SCAN single point (9 atoms, 637 k-points): 31 s on 4 vCPUs (AMD EPYC).", "Together these used 17 vCPU-minutes."]}}